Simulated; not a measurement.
{"formula": "La2MgRhO6", "space_group": "P-1", "property": "relaxed structure and formation energy", "method": {"name": "r²SCAN", "program": "dft", "known_error": "On oxides and halides in our tests, it missed measured formation enthalpies by 0.07 eV per atom and volumes by 1% on average. Its competing phases and elements may have used any of our builds. Put on one zero, their energies agreed within 0.13 meV per atom in nine of ten, but about one magnetic run in fifty ended in another state."}, "notes": ["A learned potential took the relaxation's first steps, and DFT finished it. No distortion of lower symmetry was looked for, except any that an order of spins or orbitals brings, so the crystal may be unstable against one.", "The hull is built from a list of measured and predicted phases of these elements, in the same method. Most of those were relaxed by a learned potential and then loosely by DFT, which in a few left the potential's cell as it was.", "In our tests the cohesive energies of 22 transition metals missed by 0.4 eV per atom on average, and a compound carries its elements' errors in proportion.", "The states at the Fermi level are averaged over about 0.1 eV.", "A label such as O1 counts that element's sites, in the structure's order.", "Through its 9 O, La shares faces with 1 Mg and 1 Rh, edges with 6 La, 3 Mg and 3 Rh, and corners with 6 La. Through its 6 O, Mg shares faces with 2 La, edges with 6 La, and corners with 6 Rh. Through its 6 O, Rh shares faces with 2 La, edges with 6 La, and corners with 6 Mg.", "The formation energy is relative to double hcp La, hcp Mg, fcc Rh and O₂ molecules.", "Without a U, r²SCAN can turn an insulating oxide or halide with moments into a metal.", "The calculation leaves out spin–orbit coupling, which is strong on Rh, and can change or remove the moments, and with them the order and any gap.", "r²SCAN can give a metal moments that are too large, or that the real one lacks, and can choose the wrong order."], "structure": {"cell": {"a": 5.495, "b": 5.516, "c": 5.531, "alpha": 60.91, "beta": 61.45, "gamma": 61.6}, "sites": [["La", "2i", 0.2456, 0.2501, 0.2559], ["Mg", "1a", 0, 0, 0], ["Rh", "1h", 0.5, 0.5, 0.5], ["O", "2i", 0.1866, 0.3204, 0.7232], ["O", "2i", 0.2313, 0.8148, 0.6813], ["O", "2i", 0.3337, 0.7468, 0.1733]], "relaxed_in": "r²SCAN", "before_relaxation": {"source": "a calculated one from the Alexandria database", "space_group": "R-3", "cell": {"a": 5.692, "c": 13.427}, "sites": [["La", "6c", 0, 0, 0.2514], ["Mg", "3a", 0, 0, 0], ["Rh", "3b", 0, 0, 0.5], ["O", "18f", 0.0048, 0.4221, 0.25]]}}, "values": {"formation_energy_eV_per_atom": -2.786, "energy_above_hull_meV_per_atom": 9, "cohesive_energy_eV_per_atom": 5.99, "band_gap_eV": 0.0, "states_at_fermi_level_per_eV_per_atom": 0.29, "unenhanced_sommerfeld_coefficient_mJ_per_K2_per_mol_of_atoms": 0.69, "density_g_per_cm3": 6.82, "volume_Å3_per_atom": 12.21, "magnetic_order": "ferromagnetic", "kind_of_order_is_decided_in_this_method": true, "net_moment_μB_per_formula_unit": 1.0, "dimensions_of_bonding": 3, "is_polar": false, "nearest_neighbours_Å": {"Rh–O": 1.97, "Mg–O": 2.03, "La–O": 2.39}, "neighbours": {"La": "9 O at 2.39 to 2.94 Å [3 more O at 3.19 to 3.24 Å]", "Mg": "6 O (4 at 2.03 and 2 at 2.04 Å) [MgO₆ octahedron, angles 87 to 93°]", "Rh": "6 O (2 at 1.97, 2 at 1.99 and 2 at 2.01 Å) [RhO₆ octahedron]", "O1": "1 Rh at 1.97 Å, 1 Mg at 2.03 Å and 3 La (1 at 2.43, 1 at 2.64 and 1 at 2.94 Å)", "O2": "1 Rh at 2.01 Å, 1 Mg at 2.03 Å and 3 La (1 at 2.41, 1 at 2.65 and 1 at 2.89 Å)", "O3": "1 Rh at 1.99 Å, 1 Mg at 2.04 Å and 3 La (1 at 2.39, 1 at 2.79 and 1 at 2.81 Å)"}, "shortest_distances_of_other_pairs_Å": {"La–Rh": 3.34, "La–Mg": 3.35, "La–La": 3.88, "Mg–Rh": 3.92}, "lowest_mixture_of_other_formulas": [{"formula": "La5Rh2O12", "space_group": "C2/m", "share_of_atoms": 0.633, "formation_energy_eV_per_atom": -2.791, "structure_is_from": "Alexandria"}, {"formula": "MgO", "space_group": "Fm-3m", "share_of_atoms": 0.2, "formation_energy_eV_per_atom": -2.973, "structure_is_from": "the Materials Project"}, {"formula": "LaRhO3", "space_group": "Pnma", "share_of_atoms": 0.167, "formation_energy_eV_per_atom": -2.389, "structure_is_from": "the Materials Project"}], "energy_above_that_mixture_meV_per_atom": -25}, "measured": ["Measured on La2MgRhO6 (P21/c): volume 12.37 Å³/atom (diffraction)."], "notes_on_the_results": {"notes": ["The crystal's relaxation began in space group R-3 with 10 atoms in the primitive cell, and didn't keep that symmetry.", "The crystal lies 9 meV per atom above another structure of this formula, a measured one (COD 1521886) in space group P2_1/c. That structure has a formation energy of −2.794 eV per atom and 12.3 Å³ per atom, and is listed with 20 atoms in its primitive cell. On its own mesh of k-points, that structure's gap is 0.1 eV in r²SCAN (a full calculation may find another magnetic order, and a gap that differs by about 1 eV).", "It has no gap, as the valence and conduction bands overlap, by at least 0.26 eV."]}, "run_times": {"relaxation_and_ground_state": ["The learned potential PET-MAD, first guess at the structure, which DFT may not use (10 atoms): 11 s on 4 vCPUs (AMD EPYC).", "r²SCAN single point, 4 runs (10 atoms): from 9 s (80 k-points, spin-polarised) to 10 s (162 k-points, spin-polarised, light settings) on 4 vCPUs (AMD EPYC), summing to 38 s.", "r²SCAN single point, 11 runs (spin-polarised): from 8 s (20 atoms, 108 k-points, light settings) to 57 s (40 atoms, 128 k-points, light settings) on 16 vCPUs (AMD EPYC), summing to 3.5 min.", "r²SCAN relaxation, 4 runs (spin-polarised): from 19 s (10 atoms, 7×7×7 k-mesh, 5 steps) to 94 s (20 atoms, 168 k-points, 10 steps) on 16 vCPUs (AMD EPYC), summing to 2.9 min.", "r²SCAN single point, 3 runs (spin-polarised): from 21 s (20 atoms, 168 k-points) to 49 s (20 atoms, 392 k-points) on 16 vCPUs (AMD EPYC), summing to 1.7 min.", "r²SCAN relaxation (20 atoms, 168 k-points, spin-polarised, 7 steps): 42 s on 16 vCPUs (AMD EPYC).", "r²SCAN single point with band energies, 4 runs (10 atoms, 9×9×9 k-mesh, spin-polarised): from 26 s (bands at 14 k-points) to 51 s (bands at 868 k-points) on 16 vCPUs (AMD EPYC), summing to 2.2 min.", "Together these used 3.0 vCPU-hours."]}}